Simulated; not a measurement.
{"formula": "Li2CuF5", "space_group": "C2/c", "property": "orbital make-up of the electronic states", "method": {"name": "r²SCAN, with Löwdin's projections of the states", "program": "our DFT code", "known_error": "In our tests on 61 crystals, our DFT code and VASP agreed within 0.05 eV on a centre and 1 point on a share nine times in ten, but another choice of orbitals often changes a share by 10 to 60% of itself, and typically moves a centre by 0.1 eV, or by 0.3 for an early metal's d and 0.7 for a metal's p."}, "notes": ["Our DFT code projects the states on free atoms' orbitals, made orthogonal by Löwdin's method, and our own script averages over energy, so counts and shares are approximate.", "A shell's centre is the mean energy of the middle 80% of its filled states, over all its element's atoms, and its marks are the means around their 10% and 90% points. Its count includes its share of the bonds, so a formally empty shell has one too.", "What a shell has below the lowest energy that is counted, as in the 2s bands of N, O and F, is left out, so its count can be short.", "Energies are from the valence-band top, and states are counted down to −12 eV. A shell may have gaps between its marks, so its centre is a mean and needn't be a level. Weight in a distant band can pull a mark far out, and the centre too.", "The shares of the highest filled and the lowest empty state are means over any states that are degenerate with them. Those within 0.3 eV can differ, since a flatter band nearby can outweigh that state.", "The rest of the states lies in shells that aren't named, such as most elements' outer s, or in no orbital, as between the atoms. Most metals' empty p shells aren't projected on, so their neighbours' counts and shares take in part of that weight.", "The remaining notes are on the crystal's structure and ground state.", "r²SCAN can choose the wrong magnetic order, or give one to a crystal that really has none."], "caution": "The crystal's structure or ground state is in some doubt; see the notes after the results.", "structure": {"cell": {"a": 9.949, "b": 5.015, "c": 6.945, "beta": 112.01}, "sites": [["Li", "8f", 0.1373, 0.4766, 0.2294], ["Cu", "4a", 0, 0, 0], ["F", "4e", 0, 0.8353, 0.25], ["F", "8f", 0.0811, 0.3225, 0.4557], ["F", "8f", 0.183, 0.1442, 0.1431]], "relaxed_in": "r²SCAN", "starting_structure": "a calculated one from the Materials Project"}, "values": {"filled_shells": {"Cu 3d": {"electrons_per_atom": 8.7, "centre_eV": -3.35, "lower_mark_eV": -5.5, "upper_mark_eV": -0.9}, "F 2p": {"electrons_per_atom": 5.7, "centre_eV": -2.04, "lower_mark_eV": -4.4, "upper_mark_eV": -0.6}}, "shares_within_0.3_eV_of_the_valence_band_top_percent": {"F 2p": 72, "Cu 3d": 27, "the rest": 2}, "shares_within_0.3_eV_of_the_conduction_band_bottom_percent": {"Cu 3d": 60, "F 2p": 37, "the rest": 3}, "shares_of_the_highest_filled_state_percent": {"F 2p": 72, "Cu 3d": 26, "the rest": 2}, "shares_of_the_lowest_empty_state_percent": {"Cu 3d": 61, "F 2p": 35, "the rest": 3}}, "ground_state": {"method": "r²SCAN", "program": "our DFT code", "energy_above_hull_meV_per_atom": 5, "magnetic_order": "antiferromagnetic"}, "notes_on_the_results": {"notes": ["The remaining notes are on the crystal's structure and ground state.", "The crystal's relaxation began in space group P-1 with 16 atoms in the primitive cell, and ended within 0.03 Å of the higher symmetry of space group C2/c.", "Without a U, the gap in r²SCAN of a compound with moments on an open d shell can be several times too narrow."]}, "run_times": {"this_property": ["Our DFT code, r²SCAN single point with density of states (32 atoms, 60 k-points, 594-point k-mesh for the density of states, spin-polarised): 73 s on 16 vCPUs (AMD EPYC)."]}}